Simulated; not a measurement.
{"formula": "AgO", "space_group": "I4_1/a", "property": "band gap", "method": {"name": "HSE06, without phonons or spin–orbit coupling, but for the values that name the coupling", "program": "dft", "known_error": "In our one test on a compound with trivalent Cu, Ag or Au, the mixed-valent AgO, HSE06's gap was a few tenths of an eV narrower than the measured one, though it often overstates other metals' gaps between d levels."}, "notes": ["HSE06's band edges were sought on its k-mesh, at points where the ground state's bands lie at or near their edges, and where its own levels pointed to a narrower gap. So a place that symmetry doesn't fix is usually taken from those bands, and is only rough.", "Coordinates of k are in the reciprocal axes of the conventional cell."], "values": {"band_gap_eV": 0.94, "gap_type": "indirect", "valence_top_at": "Γ", "conduction_bottom_at": "near k = (0.07, 0.22, 0.63)", "least_direct_gap_eV": 1.13, "least_direct_gap_at": "near k = (0, 0, 0.5)", "band_gap_with_spin_orbit_eV": 0.93}, "measured": ["Measured on AgO (monoclinic, P21/c): band gap 0.7 eV.", "Measured on AgO (P21/c): band gap 1.0 eV (lower end of a quoted experimental range)."], "structure": {"origin_choice": 2, "cell": {"a": 6.829, "c": 9.225}, "sites": [["Ag", "8c", 0, 0, 0], ["Ag", "8d", 0, 0, 0.5], ["O", "16f", 0.0836, 0.009, 0.2112]], "relaxed_in": "r²SCAN", "starting_structure": "a measured one from the Crystallography Open Database"}, "ground_state": {"method": "r²SCAN", "program": "dft", "energy_above_hull_meV_per_atom": 0, "band_gap_eV": 0.24, "magnetic_order": "none"}, "notes_on_the_results": {"notes": ["The gap with spin–orbit coupling is HSE06's, less the 0.01 eV that the coupling takes from the gap in r²SCAN on this structure.", "In hindsight, the test on AgO probably shows no error of HSE06's."]}, "run_times": {"this_property": ["HSE06 single point with band energies (16 atoms, 4×4×4 k-mesh, bands at 1 k-point): 30 s on 16 vCPUs (AMD EPYC).", "HSE06 single point (16 atoms, 4×4×4 k-mesh): 38 s on 16 vCPUs (AMD EPYC).", "r²SCAN+SOC single point with band energies (16 atoms, 4×4×4 k-mesh, with a search for the band edges over many further k-points): 9 s on 16 vCPUs (AMD EPYC).", "Together these used 21 vCPU-minutes.", "Of these, the runs added for a study of the band edges with spin–orbit coupling (methods run: r²SCAN+SOC) used 2.4 vCPU-minutes.", "A calculation may also rest on runs that weren't added for it."]}}